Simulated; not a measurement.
{"formula": "Y2SiO5", "space_group": "Pnma", "property": "dielectric response", "method": {"name": "r²SCAN perturbation theory, at 0 K", "program": "dft", "known_error": "In our tests against measurements, in r²SCAN, electronic permittivities of main-group and closed-shell compounds were typically 4% too high (65 crystals), and static ones from 20 to 40 were 16% off (20, mostly measured at room temperature)."}, "notes": ["The indices and the reflectance, at normal incidence, hold well below the gap and above the vibrations, and the polarisability is by Clausius and Mossotti's relation. A single permittivity is a mean over directions, and the single index and the reflectance follow from the mean electronic permittivity. The principal indices are listed lowest first, and the birefringence is their spread.", "Tensors have x along a and y in the plane of a and b, and a Born tensor is that of the atom at its site's listed position, with a row for each direction of the field. An element's sites are numbered in the structure's order.", "The listed frequencies are harmonic, at Γ and transverse, with each degenerate set given once. Stability away from Γ wasn't calculated.", "The remaining notes are on the crystal's structure and ground state.", "The gap in r²SCAN is typically 20 to 30% too narrow, by our tests."], "caution": "The crystal's structure or ground state is in some doubt; see the notes after the results.", "structure": {"cell": {"a": 10.12, "b": 3.651, "c": 10.704}, "sites": [["Y", "4c", 0.0999, 0.25, 0.214], ["Y", "4c", 0.1395, 0.25, 0.5527], ["Si", "4c", 0.1827, 0.25, 0.8719], ["O", "4c", 0.0249, 0.25, 0.8436], ["O", "4c", 0.2228, 0.25, 0.0247], ["O", "4c", 0.2662, 0.25, 0.7342], ["O", "4c", 0.2772, 0.25, 0.3744], ["O", "4c", 0.4902, 0.25, 0.1055]], "relaxed_in": "r²SCAN", "starting_structure": "a calculated one from the Alexandria database"}, "values": {"static_permittivity": 36.7, "electronic_permittivity": 3.53, "ionic_permittivity": 33.2, "refractive_index": 1.88, "principal_refractive_indices": [1.869, 1.873, 1.897], "birefringence": 0.029, "reflectance_below_the_gap": 0.093, "electronic_polarisability_Å3_per_formula_unit": 10.8, "static_permittivity_tensor": [[11.3, 0, 0], [0, 87.4, 0], [0, 0, 11.5]], "electronic_permittivity_tensor": [[3.51, 0, 0], [0, 3.6, 0], [0, 0, 3.49]], "born_charges_e": [{"site": "Y1", "mean": 3.81, "tensor": [[3.93, 0, -0.23], [0, 3.84, 0], [-0.33, 0, 3.66]]}, {"site": "Y2", "mean": 3.65, "tensor": [[3.67, 0, 0.17], [0, 3.8, 0], [0.12, 0, 3.48]]}, {"site": "Si", "mean": 3.62, "tensor": [[3.16, 0, 0.21], [0, 4.18, 0], [0.36, 0, 3.53]]}, {"site": "O1", "mean": -2.15, "tensor": [[-2.76, 0, -0.43], [0, -2.19, 0], [-0.47, 0, -1.49]]}, {"site": "O2", "mean": -2.21, "tensor": [[-1.86, 0, 0.03], [0, -2.18, 0], [0.02, 0, -2.58]]}, {"site": "O3", "mean": -2.21, "tensor": [[-2.07, 0, -0.06], [0, -2.24, 0], [-0.04, 0, -2.31]]}, {"site": "O4", "mean": -2.15, "tensor": [[-1.71, 0, 0.14], [0, -2.91, 0], [0.22, 0, -1.82]]}, {"site": "O5", "mean": -2.38, "tensor": [[-2.37, 0, -0.2], [0, -2.3, 0], [-0.23, 0, -2.46]]}], "infrared_active_frequencies_cm-1": [80, 119, 124, 154, 158, 159, 184, 219, 223, 227, 252, 272, 285, 289, 301, 310, 312, 331, 370, 400, 423, 424, 466, 474, 527, 529, 557, 567, 580, 591, 688, 738, 758, 794, 856, 962, 992], "permittivity_that_each_adds": [24.4, 0.0, 0.0, 0.07, 0.21, 0.4, 0.0, 0.34, 0.73, 0.64, 0.05, 0.38, 0.19, 2.35, 0.04, 0.87, 0.95, 0.07, 0.49, 0.0, 0.08, 0.06, 0.13, 0.13, 0.0, 0.0, 0.08, 0.02, 0.01, 0.01, 0.0, 0.06, 0.01, 0.23, 0.06, 0.08, 0.01], "other_optical_frequencies_cm-1": [59, 66, 67, 90, 102, 108, 121, 133, 135, 141, 156, 158, 165, 175, 182, 193, 216, 251, 252, 260, 263, 278, 283, 283, 287, 300, 315, 322, 356, 362, 367, 400, 409, 417, 420, 425, 426, 429, 515, 516, 521, 527, 537, 568, 570, 579, 603, 690, 690, 691, 755, 757, 789, 877, 930, 969], "highest_polar_longitudinal_frequency_cm-1": 1016}, "measured": ["Measured on Y2SiO5 (C2/c): electronic permittivity 3.11 (least principal value, infrared generalized ellipsometry).", "Measured on Y2SiO5 (C2/c): electronic permittivity 3.12 (middle principal value, infrared generalized ellipsometry).", "Measured on Y2SiO5 (C2/c): highest zone-centre phonon 970.5 cm⁻¹ (infrared generalized ellipsometry).", "Measured on Y2SiO5 (C2/c): refractive index 1.785 (single crystal, at 633 nm, printed as n_xy).", "Measured on Y2SiO5 (phase not stated): refractive index 1.8 (single crystal, at 420 nm).", "Measured on Y2SiO5 (C2/c): refractive index 1.8 (at 420 nm, at emission peak wavelength).", "Measured on Y2SiO5 (C2/c): static permittivity 10.96 (middle principal value, infrared generalized ellipsometry)."], "ground_state": {"method": "r²SCAN", "program": "dft", "energy_above_hull_meV_per_atom": 80, "magnetic_order": "none"}, "notes_on_the_results": {"notes": ["Of the 33.2 that the ions add to the mean permittivity, 24.4 comes from the vibration at 80 cm⁻¹ (kinetic energy 85% Si). The polar vibrations' mean frequency, weighted by what each adds and taken over inverse squares, is 92 cm⁻¹.", "The lowest optical vibration's kinetic energy is 80% Si and 11% O, and the highest one's 62% O and 38% Si.", "The structure's symmetry forbids piezoelectricity.", "The remaining notes are on the crystal's structure and ground state.", "The crystal lies 80 meV per atom above another structure of this formula, a measured one (COD 1542007) in space group C2/c."]}, "run_times": {"this_property": ["r²SCAN DFPT Γ-point phonons, permittivity and Born charges with their ground state (32 atoms, 32 k-points, further k-points of its own for the field's response): 91 s on 16 vCPUs (AMD EPYC)."]}}